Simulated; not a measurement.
{"formula": "Nb3Au", "space_group": "Pm-3n", "property": "relaxed structure and ground state", "method": {"name": "OFR2", "program": "VASP 6.6.1", "in_general": "The crystal is relaxed with density functional theory in VASP, a plane-wave PAW code, using OFR2, a meta-GGA functional that takes the density's Laplacian in place of the orbitals' kinetic energy, with spin. DFT starts from a learned potential's guess (PET-MAD or PET-OMat) where that lies near the starting structure, and from the starting structure too where the guess goes far. A few collinear magnetic orders are tried wherever a moment survives, and the relaxation keeps the starting symmetry unless such an order lowers it. All this is at 0 K, for perfectly ordered crystals, without zero-point energy, spin–orbit coupling, a Hubbard U or long-range dispersion forces. VASP gives the energies, forces and stresses, and our own optimiser moves the atoms and the cell, with the stress corrected for the finite cutoff. In our tests 14 of 17 magnets with up to four atoms gave a result, for 4 to 38 core-hours each, and most larger ones hadn't after three hours on 16 CPUs. Its stress missed its energy's slope by enough to move the volumes of elemental H, Mn and Fe by 4 to 5%, and its forces on Zr were noisy by up to 0.08 eV/Å. Two elements that it doesn't take here converged in it to energies that seem too low by over 0.1 eV per atom, and a compound could do the same.", "caveats": ["In our tests this functional took one or more elements, which it isn't run on, to energies that seem too low by over 0.1 eV per atom. A compound could do the same."]}, "structure": {"cell": {"a": 5.197}, "sites": [["Nb", "6c", 0.25, 0, 0.5], ["Au", "2a", 0, 0, 0]], "relaxed_in": "OFR2", "starting_structure": "a measured one from the Crystallography Open Database", "before_relaxation": {"space_group": "Pm-3n", "cell": {"a": 5.208}, "sites": [["Nb", "6c", 0.25, 0, 0.5], ["Au", "2a", 0, 0, 0]]}}, "values": {"volume_Å3_per_atom": 17.54, "density_g_per_cm3": 11.26, "formation_energy_eV_per_atom": -0.124, "band_gap_eV": 0.0, "magnetic_order": "none"}, "measured": ["Measured at an unlisted temperature: a = 5.208 Å (Flükiger et al., Physics Letters A, 1969; COD 1510254). The relaxed volume is 0.6% smaller."], "notes_on_the_results": {"notes": ["Relaxed Nb₃Au: space group Pm-3n, 8 atoms in the primitive cell, 17.54 Å³ per atom, 11.26 g/cm³", "Neighbours: Nb has 10 Nb (2 at 2.60 and 8 at 3.18 Å) and 4 Au at 2.91 Å. Au has 12 Nb at 2.91 Å [icosahedron].", "Formation energy: −0.124 eV per atom, from bcc Nb (space group Im-3m) and fcc Au (space group Fm-3m).", "Magnetism: no moments. No lower state came from starting with parallel or opposed spins.", "Band gap (OFR2): none, so it is a metal. The density of states at the Fermi level, averaged over about 0.1 eV, is 1.72 per eV per atom."]}, "run_times": {"this_calculation": ["VASP, OFR2 single point, 6 runs (8 atoms): from 7.4 min (500 k-points) to 18 min (256 k-points, spin-polarised, light settings) on 4 vCPUs, summing to 67 min.", "VASP, OFR2 single point, 3 runs (16 atoms, 128 k-points, spin-polarised, light settings): 29 to 52 min each on 16 vCPUs, summing to 1.8 h.", "The learned potential PET-OMat, finite-difference Hessian to precondition DFT's relaxation (8 atoms): 13 s on 4 vCPUs (AMD EPYC).", "VASP, OFR2 relaxation (8 atoms, 128 k-points, 3 steps): 12 min on 4 vCPUs (AMD EPYC).", "VASP, OFR2 single point, with its SCF unconverged (16 atoms, 128 k-points, spin-polarised, light settings): 67 min on 16 vCPUs (AMD EPYC).", "VASP, check of an input that wasn't run, unfinished: 2 s on 16 vCPUs (Intel Xeon).", "VASP, OFR2 single point with band energies (8 atoms, 500 k-points, bands at 48 k-points): 4.3 min on 16 vCPUs (Intel Xeon).", "Together these used 54 vCPU-hours."]}}